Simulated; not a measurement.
{"formula": "La6Au2In", "space_group": "Immm", "property": "Bader charges", "method": {"name": "r²SCAN, with Bader's analysis of the density", "program": "our DFT code", "known_error": "In our tests on over 100 crystals, our DFT code's and VASP's mean charges of an element differed by 0.01 e in the median, and by about 0.3 e at most, in perchlorates, where our DFT code's match a calculation with all the electrons."}, "notes": ["Sites are numbered by element in the order of the structure's list, and are given only where an element's atoms differ by 0.05 e or more.", "A Bader charge is not an oxidation state: in a salt it's usually smaller, and in an alloy it also counts how the atoms share the space.", "Our own script averages the atoms' charges, and gives any maximum of the density on a bond between two like atoms of a non-metal or metalloid to those atoms.", "Electrons between the atoms, as in an electride, count as an atom's unless the density has a maximum there.", "The values leave out spin–orbit coupling."], "values": {"mean_charges_e": {"La": 0.92, "Au": -1.84, "In": -1.86}, "charges_of_unlike_sites_e": {"La1": 0.67, "La2": 1.03, "La3": 1.07, "In1": -2.05, "In2": -1.67}, "mean_basin_volumes_Å3": {"La": 30.8, "Au": 33.3, "In": 44.6}}, "structure": {"cell": {"a": 9.791, "b": 10.659, "c": 11.331}, "sites": [["La", "8l", 0, 0.3086, 0.2365], ["La", "8m", 0.1953, 0, 0.1685], ["La", "8n", 0.2882, 0.321, 0], ["Au", "4g", 0, 0.1663, 0], ["Au", "4i", 0, 0, 0.3705], ["In", "2b", 0, 0.5, 0.5], ["In", "2d", 0.5, 0, 0.5]], "relaxed_in": "r²SCAN", "starting_structure": "a calculated one from the Alexandria database"}, "ground_state": {"method": "r²SCAN", "program": "our DFT code", "energy_above_hull_meV_per_atom": 55, "magnetic_order": "none"}, "run_times": {"this_property": ["Our DFT code, r²SCAN single point with Bader charges (18 atoms, 192 k-points): 39 s on 16 vCPUs (Intel Xeon)."]}}